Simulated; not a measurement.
{"formula": "Ti12TaSn3", "space_group": "Pmmm", "property": "Bader charges", "method": {"name": "r²SCAN, with Bader's analysis of the density", "program": "our DFT code", "known_error": "In our tests on over 100 crystals, our DFT code's and VASP's mean charges of an element differed by 0.01 e in the median, and by about 0.3 e at most, in perchlorates, where our DFT code's match a calculation with all the electrons."}, "notes": ["Sites are numbered by element in the order of the structure's list, and are given only where an element's atoms differ by 0.05 e or more.", "A Bader charge is not an oxidation state: in a salt it's usually smaller, and in an alloy it also counts how the atoms share the space.", "Our own script averages the atoms' charges, and gives any maximum of the density on a bond between two like atoms of a non-metal or metalloid to those atoms.", "Electrons between the atoms, as in an electride, count as an atom's unless the density has a maximum there.", "The values leave out spin–orbit coupling.", "The remaining notes are on the crystal's structure and ground state.", "r²SCAN can give a metal moments that are too large, or that the real one lacks, and can choose the wrong order."], "caution": "The crystal's structure or ground state is in some doubt; see the notes after the results.", "values": {"mean_charges_e": {"Ti": 0.62, "Ta": -2.08, "Sn": -1.8}, "charges_of_unlike_sites_e": {"Ti1": 0.65, "Ti2": 0.62, "Ti3": 0.67, "Ti4": 0.59, "Ti5": 0.6}, "mean_basin_volumes_Å3": {"Ti": 14.3, "Ta": 29.5, "Sn": 28.9}}, "structure": {"cell": {"a": 5.243, "b": 5.276, "c": 10.396}, "sites": [["Ti", "2i", 0.2542, 0, 0], ["Ti", "2j", 0.2514, 0, 0.5], ["Ti", "2r", 0, 0.5, 0.1247], ["Ti", "2r", 0, 0.5, 0.3797], ["Ti", "4v", 0.5, 0.2505, 0.2409], ["Ta", "1f", 0.5, 0.5, 0], ["Sn", "1h", 0.5, 0.5, 0.5], ["Sn", "2q", 0, 0, 0.2517]], "relaxed_in": "r²SCAN", "starting_structure": "a calculated one from the Alexandria database"}, "ground_state": {"method": "r²SCAN", "program": "our DFT code", "energy_above_hull_meV_per_atom": 24, "magnetic_order": "ferrimagnetic", "kind_of_order_is_decided_in_this_method": false}, "notes_on_the_results": {"notes": ["The remaining notes are on the crystal's structure and ground state.", "The magnetic order is undecided, since the lowest states are too close to rank with confidence."]}, "run_times": {"this_property": ["Our DFT code, r²SCAN single point with Bader charges (16 atoms, 384 k-points, spin-polarised): 73 s on 16 vCPUs (AMD EPYC)."]}}